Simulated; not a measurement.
{"title": "Selective deposition: binding and first reactions of SiH₂I₂ [diiodosilane] on amorphous SiO₂ with 4.1 OH per nm²", "notation": "A star marks what is bound to the surface.", "series": [{"series": "Selective deposition: SiH₂I₂ [diiodosilane] on each surface", "what_changes": "the surface"}, {"series": "Selective deposition: each precursor on amorphous SiO₂ with 4.1 OH per nm²", "what_changes": "the precursor"}], "method": {"slab": "The slab was cut from a glass that the learned potential PET-MAD-S 1.6 quenched from the melt, and that r²SCAN+rVV10 relaxed to zero stress. Its lower part is held, and the cut bonds there are capped with H or OH. That potential chose which silanols to condense, and annealed the top, and r²SCAN+rVV10 then chose among several forms. For this record DFT relaxed all but the 34 held atoms of the slab's 101 (Si₂₉H₁₂O₆₀), in a periodic cell of 12.05 by 12.04 Å at 91° (1.45 nm²) that is 30 Å high.", "dft": "Plane-wave PAW DFT, with a cutoff of 540 eV (around which the plane waves fade out), the Γ point alone, Gaussian smearing of 0.01 eV and a dipole correction. Each gas is one molecule in a box, at the same cutoff. Structures were converged on r²SCAN+rVV10's own forces, to 0.03 eV/Å unless a doubt says otherwise, by our optimiser, in which a learned potential only chooses the next point. Each energy is then a single point with a search for lower electronic states, magnetic ones included. The values in HSE06-D3(BJ), optB88-vdW, rev-vdW-DF2 and ωB97M-V are such single points on r²SCAN+rVV10's structures, and not those methods' own minima or saddles.", "search_for_poses": "Poses of the whole molecule were proposed by the learned potential PET-MAD-S 1.6.0 and another learned potential, from 208 starts and by brief heating. DFT relaxed 6 of the lowest. The bound state is the lowest that stayed whole, of those and of the reactions' own starts, and a lower one may exist.", "search_for_reactions": "The sorts of reaction were chosen by rule, from the molecule's groups and the face's sites. Each was searched with the potential PET-MAD (PET-MAD-S 1.6, learned from r²SCAN without spin), with D3(BJ) added, from many docked starts at a few sites of each kind and from the lowest poses, by climbing from half-made bonds and by driving them. A second search with a learned potential proposed further paths. DFT followed the likeliest paths of the likeliest sorts, going by their tops and by how firmly their products are held. A product is its own path's, and a lower one may lie at another site. A saddle has a negative curvature in DFT, and was followed down on both sides. No barrier was searched for between the gas, the bound state and a path's own start. A lower path, or another reaction altogether, may exist.", "warnings": "The optimiser's points go through the program's interface for dynamics, which can warn of a trajectory's energy whenever the search jumps to an unrelated structure. A real change of electronic state at a given structure shows against its single point, and is then listed as a doubt.", "states": "All of these are r²SCAN+rVV10's, unless a key names another method. An atom's number is its place in the cell, and a bonded neighbour is any atom within about 1.3 times the sum of the covalent radii, which at a saddle can be a mere contact. Energies count from the surface before the step, with any arriving gas far away. An imaginary wavenumber is from DFT's curvature along a direction that the optimiser's model gave, so its size is a lower limit. A slab's gap and edges are those of the whole thin slab at its k-points, surface states and underside included, so they aren't the material's own. Where a molecule has no bound empty level, its LUMO is a state of its box. The dipole is the whole cell's, and is positive where its positive end is on top. Lists of vibrations hold the other atoms still, and so can give a smaller imaginary one. Positions are those of the molecule and the atoms that hold it, with the vacuum along +z."}, "known_errors": ["This method's transition states missed our check against measurements: r²SCAN+rVV10 put 18 of 19, mostly of small molecules on silicon and metals, lower against the gas than experiments do, and was off by 0.38 eV on average (76% of their mean size, or 3.7 decades in a rate at 250 °C), and rev-vdW-DF2 by 0.30 eV (59%). A second check judged r²SCAN+rVV10's mean errors by pass marks that we fixed beforehand. Its measurements are mostly of small molecules, and its desorptions mostly of weakly bound ones, near 200 K. The 55 free-energy barriers to desorption from metals were 22% off, mostly too high, which passes, but is no better than guessing one value for all (rev-vdW-DF2 was 30% off, mostly too low, and misses). Without Au and Ag r²SCAN+rVV10's error is 32%, which would miss. The 31 on bare oxides and graphite were 18% off, which passes (rev-vdW-DF2 was 29% off, and misses). The 20 prefactors of desorption were 1.5 decades off, mostly too high, which only just passes, but is no better than guessing one value for all. The 16 free-energy barriers to a first reaction on metals were 26% off, mostly too low, which misses (rev-vdW-DF2 was 26% off, mostly too low, and misses). The 14 free-energy barriers to a layer's decomposition on metals were 51% off, mostly too high, which misses, and is no better than guessing one value for all (rev-vdW-DF2 was 50% off, and misses). The worst was four times too high, in a perfect layer that left its fragments no free site, and 3 more layers gave no value. The 10 chances that a precursor reacts at a collision were 4.2 decades off, too high in 8, which misses, and is no better than guessing one value for all (rev-vdW-DF2 was 4.0 decades off, too high in 8, and misses). About half of those references are our estimates from the dose that saturates a face, whereas the calculation is for its best site. The 12 chances that H₂ or CH₄ reacts at a collision with a metal were 1.6 decades off, too high in 12, which passes (rev-vdW-DF2 was 1.0 decades off, too high in 10, and passes). The 43 full layers' densities were 27% off, which misses. On metals the outcome was right for 42 of 43 molecules that react on heating, and 18 of 27 that leave whole, which misses. Another 5 of its slowest cases hadn't ended. No rate was checked for a precursor of Mo, Ru or Hf, on a native oxide, or for any precursor on a layer.", "In r²SCAN+rVV10, 39 bound states moved by 0.02 eV on average (1% of the binding), and by 0.2 eV at most. The tops of 34 fastest reactions moved by 0.11 eV (11% of the barrier): four were lower by 0.1 to 0.5 eV, and three were higher, the worst by 0.8 and 1.2 eV. Once a slower reaction's top fell by 0.5 eV, which made it the fastest. Both searches share their potentials and their rules for sites, so they can miss the same path.", "Outside the rates, energies are electronic ones, extrapolated to no smearing, with no zero-point, thermal or entropy terms and no spin–orbit coupling. They hold for this slab and coverage, and the slab's size wasn't varied for this case.", "The face is one ideal slab, without steps, defects or impurities other than any that its description names, and it carries one such molecule in each cell.", "These are calculated steps on ideal slabs, and no forecast of whether or where a film grows, even where the methods agree. A rule that we built on such steps called 22 of 50 published cases of selective deposition rightly (44%), where always saying “no selectivity” gets 25.", "The SiO₂ slab isn't in its lowest form. The values here count from the slab as it was prepared, unless they say otherwise."], "doubts": ["This is one patch of 1.5 nm² of one glass, whose sites differ from each other and from other patches'. It has strained small rings, and hollows about 5 Å deep."], "binding": {"value": {"quantity": "adsorption energy, which is negative where it binds. With its sign turned it's the barrier to desorption, if none lies in the way of adsorption", "eV": {"r²SCAN+rVV10": -0.7, "HSE06-D3(BJ)": -0.96, "optB88-vdW": -0.9, "rev-vdW-DF2": -0.68, "ωB97M-V": -0.75}, "agreement": "The slab's 5 methods with dispersion agree on the sign, and span 0.28 eV, or 40% of r²SCAN+rVV10's value."}, "relaxed_poses_above_the_lowest_in_r²SCAN+rVV10_eV": "0.00, 0.00, 0.02, 0.02, 0.04, 0.12. These are the relaxations' own energies, before any search for a lower magnetic state.", "held_by": "1 hydrogen bond between its I and the face's H", "shortest_distances_Å": {"its I to the face's H": 2.62}, "states": {"the surface alone": {"bonded_neighbours_Å": {"H93": "O92 0.96", "H101": "O100 0.96"}, "bader_charges_e": {"H93": 0.61, "H101": 0.62}, "gap_eV": {"r²SCAN+rVV10": 6.22, "HSE06-D3(BJ)": 7.34}, "band_edges_from_the_vacuum_eV": {"r²SCAN+rVV10": {"highest_filled": -8.15, "lowest_empty": -1.93}, "HSE06-D3(BJ)": {"highest_filled": -9.09, "lowest_empty": -1.75}}, "dipole_e_Å": -0.49}, "the free molecule": {"bonded_neighbours_Å": {"I105": "Si102 2.44"}, "bader_charges_e": {"I105": -0.59}, "homo_lumo_gap_eV": {"r²SCAN+rVV10": 4.9, "HSE06-D3(BJ)": 5.47}}, "the bound molecule": {"bonded_neighbours_Å": {"H93": "O92 0.96", "H101": "O100 0.97", "I105": "Si102 2.49"}, "bader_charges_e": {"H93": 0.61, "H101": 0.61, "I105": -0.58, "sum over the atoms from the gas": 0.09}, "gap_eV": {"r²SCAN+rVV10": 4.78, "HSE06-D3(BJ)": 5.46}, "dipole_e_Å": -0.55}}, "vibrations": {"method": "r²SCAN+rVV10, harmonic, with imaginary wavenumbers written as negative", "moving_atoms": "H2I2Si", "zero_point_energy_less_the_reactants_eV": 0.01, "wavenumbers_per_cm": [2294, 2261, 908, 772, 651, 497, 384, 314, 88, 62, 44, 38, 28, 21, 15]}, "positions_Å": "O92 11.33 0.70 15.73; H93 11.59 1.53 16.14; O100 11.10 5.35 15.85; H101 11.89 4.89 16.13; Si102 15.64 2.95 15.88; H103 15.23 2.21 14.68; H104 16.57 2.21 16.75; I105 13.59 3.25 17.27; I106 16.56 5.11 15.28"}, "reactions": [{"sort": "exchange of its I with the face's O–H", "equation": "O–H* + SiH₂I₂ → O–SiH₂I* + HI", "reacting_bonds": {"where_the_path's_search_began": "at an OH bonded to one Si, whose proton is passed on by an OH bonded to one Si", "bonds_to_form": ["H97–I106", "Si102–O98", "H99–O96"], "bonds_to_break": ["O96–H97", "Si102–I106", "O98–H99"]}, "outcome": "Two saddles were found on the path.", "values": [{"quantity": "barrier, from the bound molecule to the highest saddle", "eV": {"r²SCAN+rVV10": 0.87, "HSE06-D3(BJ)": 1.05, "optB88-vdW": 1.04, "rev-vdW-DF2": 0.93, "ωB97M-V": 0.98}, "agreement": "The slab's 5 methods with dispersion span 0.18 eV, or 21% of r²SCAN+rVV10's value."}, {"quantity": "energy of the highest saddle, from the reactants apart", "eV": {"r²SCAN+rVV10": 0.17, "HSE06-D3(BJ)": 0.09, "optB88-vdW": 0.14, "rev-vdW-DF2": 0.25, "ωB97M-V": 0.23}, "agreement": "The slab's 5 methods with dispersion agree on the sign, and span 0.16 eV, or 94% of r²SCAN+rVV10's value."}, {"quantity": "reaction energy with all the products on the surface, from the reactants apart", "eV": {"r²SCAN+rVV10": -0.64, "HSE06-D3(BJ)": -0.74, "optB88-vdW": -0.81, "rev-vdW-DF2": -0.58, "ωB97M-V": -0.66}, "agreement": "The slab's 5 methods with dispersion agree on the sign, and span 0.23 eV, or 36% of r²SCAN+rVV10's value."}, {"quantity": "reaction energy with the by-product in the gas, from the reactants apart", "eV": {"r²SCAN+rVV10": -0.38, "HSE06-D3(BJ)": -0.44, "optB88-vdW": -0.54, "rev-vdW-DF2": -0.37, "ωB97M-V": -0.48}, "agreement": "The slab's 5 methods with dispersion agree on the sign, and span 0.17 eV, or 45% of r²SCAN+rVV10's value."}, {"quantity": "desorption energy of the by-product, which includes the surface's relaxation afterwards, with no barrier searched for", "eV": {"r²SCAN+rVV10": 0.25, "HSE06-D3(BJ)": 0.3, "optB88-vdW": 0.27, "rev-vdW-DF2": 0.21, "ωB97M-V": 0.18}, "agreement": "The slab's 5 methods with dispersion agree on the sign, and span 0.12 eV, or 48% of r²SCAN+rVV10's value."}], "notes": ["Where two minima follow each other on the path, the saddle between them wasn't located. They can differ in conformation or in bonding."], "states": [{"state": "the path's start", "is": "a minimum", "energy_eV": -0.36, "lengths_Å": {"H97–I106": 3.34, "Si102–O98": 3.19, "H99–O96": 1.66, "O96–H97": 0.97, "Si102–I106": 2.47, "O98–H99": 0.98}, "bonded_neighbours_Å": {"O96": "H97 0.97, Si72 1.63", "H97": "O96 0.97", "O98": "H99 0.98, Si74 1.60", "H99": "O98 0.98", "Si102": "H103 1.47, H104 1.48, I105 2.42, I106 2.47", "I106": "Si102 2.47"}, "bader_charges_e": {"O96": -1.46, "H97": 0.64, "O98": -1.51, "H99": 0.66, "Si102": 2.52, "I106": -0.58, "sum over the atoms from the gas": 0.05}, "gap_eV": {"r²SCAN+rVV10": 4.77, "HSE06-D3(BJ)": 5.38}, "dipole_e_Å": -0.39}, {"state": "saddle 1", "is": "a saddle", "energy_eV": 0.17, "lengths_Å": {"H97–I106": 2.99, "Si102–O98": 1.88, "H99–O96": 1.42, "O96–H97": 0.98, "Si102–I106": 2.71, "O98–H99": 1.05}, "angles_deg": {"O96–H97–I106": 121, "Si102–I106–H97": 84, "I106–Si102–O98": 83, "H99–O98–Si102": 116, "H97–O96–H99": 104, "O98–H99–O96": 169}, "imaginary_wavenumber_per_cm": 48, "bonded_neighbours_Å": {"O96": "H97 0.98, Si72 1.65", "H97": "O96 0.98", "O98": "H99 1.05, Si74 1.65, Si102 1.88", "H99": "O98 1.05", "Si102": "H103 1.47, H104 1.48, O98 1.88, I105 2.54, I106 2.71", "I106": "Si102 2.71"}, "bader_charges_e": {"O96": -1.46, "H97": 0.65, "O98": -1.6, "H99": 0.68, "Si102": 2.59, "I106": -0.58}, "gap_eV": {"r²SCAN+rVV10": 3.91, "HSE06-D3(BJ)": 4.54}, "dipole_e_Å": -1.05}, {"state": "intermediate 1", "is": "a minimum", "energy_eV": -0.56, "lengths_Å": {"H97–I106": 2.06, "Si102–O98": 1.67, "H99–O96": 1.0, "O96–H97": 1.11, "Si102–I106": 3.96, "O98–H99": 1.56}}, {"state": "intermediate 2", "is": "a minimum", "energy_eV": -0.58, "lengths_Å": {"H97–I106": 2.0, "Si102–O98": 1.67, "H99–O96": 1.0, "O96–H97": 1.15, "Si102–I106": 4.46, "O98–H99": 1.59}, "bonded_neighbours_Å": {"O96": "H99 1.00, H97 1.15, Si72 1.67", "H97": "O96 1.15, I106 2.00", "O98": "Si74 1.63, Si102 1.67", "H99": "O96 1.00", "Si102": "H104 1.47, H103 1.47, O98 1.67, I105 2.44", "I106": "H97 2.00"}, "bader_charges_e": {"O96": -1.42, "H97": 0.5, "O98": -1.67, "H99": 0.68, "Si102": 2.82, "I106": -0.56}, "gap_eV": {"r²SCAN+rVV10": 4.28, "HSE06-D3(BJ)": 4.93}, "dipole_e_Å": -0.88}, {"state": "saddle 2", "is": "a saddle", "energy_eV": -0.58, "lengths_Å": {"H97–I106": 1.92, "Si102–O98": 1.66, "H99–O96": 0.99, "O96–H97": 1.21, "Si102–I106": 4.41, "O98–H99": 1.62}, "angles_deg": {"O96–H97–I106": 169, "Si102–I106–H97": 59, "I106–Si102–O98": 52, "H99–O98–Si102": 115, "H97–O96–H99": 101, "O98–H99–O96": 152}, "imaginary_wavenumber_per_cm": 147, "bonded_neighbours_Å": {"O96": "H99 0.99, H97 1.21, Si72 1.66", "H97": "O96 1.21, I106 1.92", "O98": "Si74 1.63, Si102 1.66", "H99": "O96 0.99", "Si102": "H104 1.47, H103 1.47, O98 1.66, I105 2.44", "I106": "H97 1.92"}, "bader_charges_e": {"O96": -1.42, "H97": 0.44, "O98": -1.67, "H99": 0.67, "Si102": 2.82, "I106": -0.51}, "gap_eV": {"r²SCAN+rVV10": 4.46, "HSE06-D3(BJ)": 5.12}, "dipole_e_Å": -0.81}, {"state": "the path's end", "is": "a minimum", "energy_eV": -0.64, "lengths_Å": {"H97–I106": 1.65, "Si102–O98": 1.66, "H99–O96": 0.97, "O96–H97": 1.8, "Si102–I106": 4.57, "O98–H99": 1.76}, "bonded_neighbours_Å": {"O96": "H99 0.97, Si72 1.62", "H97": "I106 1.65", "O98": "Si74 1.63, Si102 1.66", "H99": "O96 0.97", "Si102": "H104 1.47, H103 1.47, O98 1.66, I105 2.44", "I106": "H97 1.65"}, "bader_charges_e": {"O96": -1.46, "H97": 0.1, "O98": -1.68, "H99": 0.64, "Si102": 2.83, "I106": -0.09}, "gap_eV": {"r²SCAN+rVV10": 5.21, "HSE06-D3(BJ)": 5.88}, "dipole_e_Å": -0.39}, {"state": "the surface after the step", "is": "a minimum", "lengths_Å": {"Si102–O98": 1.66, "H99–O96": 0.97, "O98–H99": 1.74}, "bonded_neighbours_Å": {"O96": "H99 0.97, Si72 1.62", "O98": "Si74 1.63, Si102 1.66", "H99": "O96 0.97", "Si102": "H104 1.47, H103 1.47, O98 1.66, I105 2.44"}, "bader_charges_e": {"O96": -1.49, "O98": -1.67, "H99": 0.65, "Si102": 2.82}, "gap_eV": {"r²SCAN+rVV10": 5.21, "HSE06-D3(BJ)": 5.87}, "band_edges_from_the_vacuum_eV": {"r²SCAN+rVV10": {"highest_filled": -7.05, "lowest_empty": -1.85}, "HSE06-D3(BJ)": {"highest_filled": -7.49, "lowest_empty": -1.62}}, "dipole_e_Å": -0.43}, {"state": "the leaving gas", "is": "a molecule of HI", "lengths_Å": {"H97–I106": 1.61}, "bonded_neighbours_Å": {"H97": "I106 1.61", "I106": "H97 1.61"}, "bader_charges_e": {"H97": -0.06, "I106": 0.06}, "homo_lumo_gap_eV": {"r²SCAN+rVV10": 5.62, "HSE06-D3(BJ)": 6.2}}], "vibrations_at_its_top": {"method": "r²SCAN+rVV10, harmonic, with imaginary wavenumbers written as negative", "moving_atoms": "H5I2O2Si", "zero_point_energy_less_the_reactants_eV": -0.01, "wavenumbers_per_cm": [3876, 3383, 2289, 2276, 2207, 1383, 1189, 961, 912, 906, 783, 736, 708, 699, 598, 532, 449, 336, 284, 265, 211, 207, 157, 155, 78, 53, 39, 29, 12, -52]}, "positions_Å": {"saddle 1": "Si72 8.24 6.43 14.71; Si74 7.40 1.83 14.79; O96 8.38 5.03 15.57; H97 9.25 4.91 16.01; O98 7.32 2.87 16.07; H99 7.66 3.83 15.87; Si102 6.96 2.47 17.88; H103 6.89 1.02 17.67; H104 6.92 2.82 19.31; I105 4.66 3.47 17.49; I106 9.62 2.88 18.17", "the surface after the step": "Si72 8.28 6.34 14.71; Si74 7.38 1.85 14.83; O96 8.57 4.97 15.51; O98 7.09 2.81 16.11; H99 7.90 4.31 15.73; Si102 5.67 3.14 16.91; H103 5.20 1.92 17.59; H104 5.98 4.24 17.84; I105 3.98 3.87 15.32"}}, {"sort": "exchange of its H with the face's O–H", "equation": "O–H* + SiH₂I₂ → O–SiHI₂* + H₂", "reacting_bonds": {"where_the_path's_search_began": "at an OH bonded to one Si, with the proton of a neighbour, an OH bonded to one Si", "bonds_to_form": ["H99–H104", "Si102–O96"], "bonds_to_break": ["O98–H99", "Si102–H104"], "pairs_that_the_search_drew_together": ["H97–O98"], "bonds_free_to_break_or_stay": ["O96–H97"]}, "outcome": "One saddle was found on the path. DFT relaxed another start at this site to a minimum with the by-product still adsorbed, and that gives the products on the surface. No way to it was joined. The by-product was then taken away and the rest relaxed by DFT, with no saddle for its leaving searched for.", "values": [{"quantity": "barrier, from the bound molecule to the highest saddle", "eV": {"r²SCAN+rVV10": 1.31, "HSE06-D3(BJ)": 1.47, "optB88-vdW": 1.44, "rev-vdW-DF2": 1.37, "ωB97M-V": 1.58}, "agreement": "The slab's 5 methods with dispersion span 0.27 eV, or 21% of r²SCAN+rVV10's value."}, {"quantity": "energy of the highest saddle, from the reactants apart", "eV": {"r²SCAN+rVV10": 0.62, "HSE06-D3(BJ)": 0.51, "optB88-vdW": 0.54, "rev-vdW-DF2": 0.7, "ωB97M-V": 0.84}, "agreement": "The slab's 5 methods with dispersion agree on the sign, and span 0.33 eV, or 53% of r²SCAN+rVV10's value."}, {"quantity": "reaction energy with all the products on the surface, from the reactants apart", "eV": {"r²SCAN+rVV10": -1.25, "HSE06-D3(BJ)": -1.36, "optB88-vdW": -1.46, "rev-vdW-DF2": -1.21, "ωB97M-V": -1.3}, "agreement": "The slab's 5 methods with dispersion agree on the sign, and span 0.25 eV, or 20% of r²SCAN+rVV10's value."}, {"quantity": "reaction energy with the by-product in the gas, from the reactants apart", "eV": {"r²SCAN+rVV10": -1.17, "HSE06-D3(BJ)": -1.26, "optB88-vdW": -1.36, "rev-vdW-DF2": -1.12, "ωB97M-V": -1.21}, "agreement": "The slab's 5 methods with dispersion agree on the sign, and span 0.24 eV, or 21% of r²SCAN+rVV10's value."}, {"quantity": "desorption energy of the by-product, which includes the surface's relaxation afterwards, with no barrier searched for", "eV": {"r²SCAN+rVV10": 0.08, "HSE06-D3(BJ)": 0.11, "optB88-vdW": 0.1, "rev-vdW-DF2": 0.08, "ωB97M-V": 0.09}, "agreement": "The slab's 5 methods with dispersion agree on the sign, and span 0.03 eV, about a value near zero."}], "states": [{"state": "the saddle", "is": "a saddle", "energy_eV": 0.62, "lengths_Å": {"H99–H104": 1.12, "Si102–O96": 1.73, "O98–H99": 1.12, "Si102–H104": 1.6, "H97–O98": 1.03, "O96–H97": 1.53}, "angles_deg": {"O98–H99–H104": 155, "Si102–H104–H99": 117, "H104–Si102–O96": 87, "H97–O96–Si102": 107}, "imaginary_wavenumber_per_cm": 623, "bonded_neighbours_Å": {"O96": "Si72 1.64, Si102 1.73", "H97": "O98 1.03", "O98": "H97 1.03, H99 1.12, Si74 1.69", "H99": "O98 1.12", "Si102": "H103 1.49, H104 1.60, O96 1.73, I106 2.49, I105 2.57", "H104": "Si102 1.60"}, "bader_charges_e": {"O96": -1.65, "H97": 0.66, "O98": -1.39, "H99": 0.54, "Si102": 2.64, "H104": -0.61}, "gap_eV": {"r²SCAN+rVV10": 4.09, "HSE06-D3(BJ)": 4.77}, "dipole_e_Å": -0.59}, {"state": "the products together on the surface", "bonded_neighbours_Å": {"O96": "Si102 1.64, Si72 1.64", "H97": "O98 0.97", "O98": "H97 0.97, Si74 1.60", "H99": "H104 0.75", "Si102": "H103 1.48, O96 1.64, I106 2.42, I105 2.44", "H104": "H99 0.75"}, "bader_charges_e": {"O96": -1.68, "H97": 0.64, "O98": -1.47, "H99": 0.0, "Si102": 2.69, "H104": 0.01}, "gap_eV": {"r²SCAN+rVV10": 4.92, "HSE06-D3(BJ)": 5.57}, "dipole_e_Å": -0.45}, {"state": "the product without its by-product", "bonded_neighbours_Å": {"O96": "Si102 1.64, Si72 1.64", "H97": "O98 0.97", "O98": "H97 0.97, Si74 1.60", "Si102": "H103 1.48, O96 1.64, I106 2.42, I105 2.44"}, "bader_charges_e": {"O96": -1.68, "H97": 0.64, "O98": -1.47, "Si102": 2.69}, "gap_eV": {"r²SCAN+rVV10": 4.92, "HSE06-D3(BJ)": 5.57}, "dipole_e_Å": -0.45}]}], "rates": {"about": "Rates are by transition-state theory, from each named method's energies on r²SCAN+rVV10's structures, with a value for each temperature. The spread is the range of the methods' logarithms. rev-vdW-DF2 and optB88-vdW are close kin, so their agreement shows little. Gases are ideal, with their translation, rigid rotation, symmetry number and spin. Calculated vibrations are r²SCAN+rVV10's harmonic ones, of the whole molecule and of the surface's light atoms that it engages. A small imaginary one counts as real, and any under 50 cm⁻¹ is raised to that. Estimated vibrations come from a rule of ours, which turns a gas's rigid motions into soft vibrations and is fitted to calculated ones, so their prefactors are only typical ones. On 919 calculated states, most of them outside that fit, it misses the free energy's thermal part by 12% on average (about 13-fold in a rate at 280 °C), and by far more with bulky ligands, so it's shifted to match a like calculated state where there is one. Every site is taken to cover 0.2 nm², to match the calculated one, to ignore its neighbours and to trap each molecule that strikes it while it's empty. Desorption follows from that by detailed balance. “At once” marks a constant over kT/h, about 10¹³ s⁻¹, where this theory fails and no spread is given. A reaction's rate is how fast an unreacted site is converted for good, if that were its only reaction. A product can fall back until its by-product leaves, or until a further step uses it up, which is assumed to take a second. Only the time that a site spends unreacted is counted, so a rate can exceed that step's. The rate includes the wait for a molecule, so it can't exceed the collisions, and methods that all reach that limit may still differ on the barrier. Tunnelling, other conformers and a weakly bound molecule's free gliding are left out, so the spread isn't the whole error. These are single steps on an ideal face, and not rates of growth.", "celsius": [150, 250, 350, 450], "gas_pressure_Pa": 10, "log10_collisions_with_a_site_per_second": [4.2, 4.1, 4.1, 4.1], "the_whole_molecule": {"vibrations": "calculated", "entropy_of_adsorption_J_per_mol_K_at_250_C_and_1_bar": -168, "desorption": {"log10_prefactor_per_second_at_250_C": 16.7, "arrhenius_activation_energy_eV_at_250_C": {"r²SCAN+rVV10": 0.58, "rev-vdW-DF2": 0.56, "optB88-vdW": 0.78, "HSE06-D3(BJ)": 0.85, "ωB97M-V": 0.64}, "log10_rate_constant_per_second": {"r²SCAN+rVV10": [9.7, 11.1, 12.0, 12.6], "rev-vdW-DF2": [10.0, 11.3, 12.1, 12.7], "optB88-vdW": [7.3, 9.1, 10.3, 11.2], "HSE06-D3(BJ)": [6.6, 8.5, 9.8, 10.7], "ωB97M-V": [9.1, 10.6, 11.5, 12.2], "spread": [3.4, 2.8, 2.3, 2.0]}}, "log10_share_of_sites_taken_if_it_did_not_react": {"r²SCAN+rVV10": [-5.6, -6.9, -7.9, -8.5], "rev-vdW-DF2": [-5.8, -7.1, -8.0, -8.7], "optB88-vdW": [-3.1, -5.0, -6.2, -7.1], "HSE06-D3(BJ)": [-2.4, -4.4, -5.7, -6.7], "ωB97M-V": [-4.9, -6.4, -7.4, -8.1], "spread": [3.4, 2.7, 2.3, 2.0]}}, "reactions": [{"equation": "O–H* + SiH₂I₂ → O–SiH₂I* + HI", "vibrations": "calculated", "over_its_transition_state_from_the_bound_molecule": {"log10_prefactor_per_second_at_250_C": 11.6, "arrhenius_activation_energy_eV_at_250_C": {"r²SCAN+rVV10": 0.82, "rev-vdW-DF2": 0.88, "optB88-vdW": 0.99, "HSE06-D3(BJ)": 1.0, "ωB97M-V": 0.94}, "log10_rate_constant_per_second": {"r²SCAN+rVV10": [1.8, 3.7, 5.0, 5.9], "rev-vdW-DF2": [1.1, 3.1, 4.5, 5.4], "optB88-vdW": [-0.2, 2.0, 3.6, 4.7], "HSE06-D3(BJ)": [-0.4, 1.9, 3.5, 4.6], "ωB97M-V": [0.5, 2.6, 4.0, 5.1], "spread": [2.2, 1.8, 1.5, 1.3]}}, "log10_reverse_rate_constant_per_second": {"r²SCAN+rVV10": [1.3, 3.3, 4.6, 5.6], "rev-vdW-DF2": [1.0, 3.0, 4.4, 5.4], "optB88-vdW": [-0.4, 1.9, 3.5, 4.6], "HSE06-D3(BJ)": [1.0, 3.1, 4.4, 5.4], "ωB97M-V": [0.3, 2.5, 3.9, 5.0], "spread": [1.7, 1.4, 1.1, 1.0]}, "desorption_of_its_by_product": {"log10_rate_constant_per_second": {"r²SCAN+rVV10": ["at once", "at once", "at once", "at once"], "rev-vdW-DF2": ["at once", "at once", "at once", "at once"], "optB88-vdW": [12.9, "at once", "at once", "at once"], "HSE06-D3(BJ)": [12.5, 13.0, "at once", "at once"], "ωB97M-V": ["at once", "at once", "at once", "at once"]}}, "log10_chance_that_a_colliding_molecule_reacts_before_it_leaves": {"r²SCAN+rVV10": [-7.9, -7.4, -7.0, -6.7], "rev-vdW-DF2": [-8.9, -8.2, -7.7, -7.3], "optB88-vdW": [-7.5, -7.1, -6.8, -6.5], "HSE06-D3(BJ)": [-7.0, -6.6, -6.4, -6.1], "ωB97M-V": [-8.6, -8.0, -7.5, -7.1], "spread": [1.9, 1.6, 1.3, 1.2]}, "log10_rate_per_site_per_second_if_it_were_the_only_reaction": {"r²SCAN+rVV10": [-3.7, -3.3, -2.9, -2.6], "rev-vdW-DF2": [-4.7, -4.0, -3.6, -3.2], "optB88-vdW": [-3.4, -3.0, -2.7, -2.4], "HSE06-D3(BJ)": [-2.8, -2.5, -2.3, -2.1], "ωB97M-V": [-4.4, -3.8, -3.4, -3.1], "spread": [1.9, 1.5, 1.3, 1.1]}}, {"equation": "O–H* + SiH₂I₂ → O–SiHI₂* + H₂", "vibrations": "calculated and estimated", "over_its_transition_state_from_the_bound_molecule": {"log10_prefactor_per_second_at_250_C": 11.6, "log10_rate_constant_per_second": {"r²SCAN+rVV10": [-2.9, -0.1, 1.8, 3.1], "rev-vdW-DF2": [-3.6, -0.7, 1.3, 2.7], "optB88-vdW": [-4.3, -1.3, 0.8, 2.3], "HSE06-D3(BJ)": [-4.7, -1.6, 0.5, 2.0], "ωB97M-V": [-6.1, -2.7, -0.4, 1.2], "spread": [3.2, 2.6, 2.2, 1.9]}}, "log10_rate_per_site_per_second_if_it_were_the_only_reaction": {"r²SCAN+rVV10": [-8.4, -7.0, -6.1, -5.4], "rev-vdW-DF2": [-9.3, -7.8, -6.7, -5.9], "optB88-vdW": [-7.5, -6.3, -5.5, -4.8], "HSE06-D3(BJ)": [-7.2, -6.0, -5.2, -4.6], "ωB97M-V": [-11.0, -9.1, -7.8, -6.9], "spread": [3.8, 3.1, 2.6, 2.3]}}]}, "run_times": ["placing of the adsorbate's starts, by geometry alone: 3 s on 4 vCPUs (AMD EPYC).", "relaxations with a learned potential, and not DFT, 2 runs (106 atoms): 2 to 33 s each on one shared H100.", "anneals by molecular dynamics, and relaxations with a learned potential, and not DFT, 3 runs (104 to 106 atoms): 35 to 63 s each on one shared H100.", "search for poses with the learned potential PET-MAD-S 1.6.0 and D3 (106 atoms): 1,317 s on 16 vCPUs (Intel Xeon).", "r²SCAN+rVV10 relaxation, with the learned potential PET-MAD choosing the steps, 14 runs (101 to 106 atoms): 36 to 186 s each on 16 vCPUs (AMD EPYC, Intel Xeon).", "r²SCAN+rVV10 single point, with a search for lower electronic states, 18 runs (101 to 106 atoms): 37 to 201 s each on 16 vCPUs (AMD EPYC, Intel Xeon).", "r²SCAN+rVV10 relaxation of a molecule in the DFT code, with the learned potential PET-MAD choosing the steps, 3 runs (2 to 5 atoms): 36 to 57 s each on 8 vCPUs (Intel Xeon).", "r²SCAN+rVV10 single point of a molecule in the DFT code, with a search for lower electronic states, 3 runs (2 to 5 atoms): 43 to 75 s each on 8 vCPUs (Intel Xeon).", "search for the step's paths with the learned potential PET-MAD and D3(BJ), 2 runs (106 atoms): 5,026 to 6,856 s each on 16 vCPUs (AMD EPYC).", "first guesses at the step's saddles with the learned potential PET-MAD and D3(BJ), 2 runs (106 atoms): 413 to 534 s each on 16 vCPUs (AMD EPYC, Intel Xeon).", "searches for saddles and their ends with a learned potential, and not DFT, 6 runs (106 atoms): 18 to 355 s each on one shared H100.", "turning groups about their bonds, with no energies, 2 runs: 2 to 3 s each on 4 vCPUs (AMD EPYC).", "checks of the proposed structures with the learned potential PET-MAD and D3(BJ), 2 runs (106 atoms): 235 to 339 s each on 8 vCPUs (AMD EPYC).", "r²SCAN+rVV10 search for saddles and their ends in the DFT code, with the learned potential PET-MAD choosing the steps, 2 runs (106 atoms): 763 to 1,814 s each on 32 vCPUs (AMD EPYC, Intel Xeon).", "rev-vdW-DF2 single point of a molecule in the DFT code, with a search for lower electronic states, 3 runs (2 to 5 atoms): 12 to 31 s each on 8 vCPUs (AMD EPYC, Intel Xeon).", "optB88-vdW single point of a molecule in the DFT code, with a search for lower electronic states, 3 runs (2 to 5 atoms): 14 to 30 s each on 8 vCPUs (AMD EPYC, Intel Xeon).", "HSE06-D3(BJ) single point of a molecule in the DFT code, with a search for lower electronic states, 3 runs (2 to 5 atoms): 10 to 39 s each on 8 vCPUs (AMD EPYC, Intel Xeon).", "ωB97M-V single point of a molecule in the DFT code, with a search for lower electronic states, 3 runs (2 to 5 atoms): 88 to 183 s each on 8 vCPUs (Intel Xeon).", "rev-vdW-DF2 single point, with a search for lower electronic states, 4 runs (101 to 106 atoms): 30 to 150 s each on 16 vCPUs (AMD EPYC, Intel Xeon).", "optB88-vdW single point, with a search for lower electronic states, 4 runs (101 to 106 atoms): 28 to 110 s each on 16 vCPUs (AMD EPYC, Intel Xeon).", "HSE06-D3(BJ) single point, with a search for lower electronic states (101 atoms): 16 s on one H200.", "ωB97M-V single point, with a search for lower electronic states (101 atoms): 32 s on one H200.", "rev-vdW-DF2 single points on 6 structures in the DFT code, with a search for lower electronic states (106 atoms): 294 s on 16 vCPUs (AMD EPYC).", "optB88-vdW single points on 6 structures in the DFT code, with a search for lower electronic states (106 atoms): 291 s on 16 vCPUs (AMD EPYC).", "HSE06-D3(BJ) single points on 6 structures in the DFT code, with a search for lower electronic states (106 atoms): 1,147 s on 16 vCPUs (AMD EPYC).", "ωB97M-V single points on 6 structures in the DFT code, with a search for lower electronic states (106 atoms): 6,610 s on 16 vCPUs (Intel Xeon).", "rev-vdW-DF2 single points on 4 structures in the DFT code, with a search for lower electronic states (106 atoms): 934 s on 16 vCPUs (Intel Xeon).", "optB88-vdW single points on 4 structures in the DFT code, with a search for lower electronic states (106 atoms): 521 s on 16 vCPUs (Intel Xeon).", "HSE06-D3(BJ) single points on 4 structures in the DFT code, with a search for lower electronic states (106 atoms): 1,734 s on 16 vCPUs (Intel Xeon).", "ωB97M-V single points on 4 structures in the DFT code, with a search for lower electronic states (106 atoms): 4,926 s on 16 vCPUs (Intel Xeon).", "r²SCAN+rVV10 force constants by finite differences in the DFT code, 8 runs (101 to 106 atoms): 179 to 2,063 s each on 16 vCPUs (AMD EPYC, Intel Xeon).", "r²SCAN+rVV10 force constants by finite differences in the DFT code, 3 runs (2 to 5 atoms): 23 to 79 s each on 8 vCPUs (AMD EPYC).", "HSE06-D3(BJ) single point, with a search for lower electronic states, 3 runs (104 to 106 atoms): 167 to 256 s each on 16 vCPUs (AMD EPYC).", "ωB97M-V single point, with a search for lower electronic states, 3 runs (104 to 106 atoms): 419 to 2,263 s each on 16 vCPUs (AMD EPYC, Intel Xeon)."]}